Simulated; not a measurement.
{"formula": "CaMgAgSn2", "space_group": "I-4m2", "property": "orbital make-up of the electronic states", "method": {"name": "r²SCAN, with Löwdin's projections of the states", "program": "our DFT code", "known_error": "In our tests on 61 crystals, our DFT code and VASP agreed within 0.05 eV on a centre and 1 point on a share nine times in ten, but another choice of orbitals often changes a share by 10 to 60% of itself, and typically moves a centre by 0.1 eV, or by 0.3 for an early metal's d and 0.7 for a metal's p."}, "notes": ["Our DFT code projects the states on free atoms' orbitals, made orthogonal by Löwdin's method, and our own script averages over energy, so counts and shares are approximate.", "A shell's centre is the mean energy of the middle 80% of its filled states, over all its element's atoms, and its marks are the means around their 10% and 90% points. Its count includes its share of the bonds, so a formally empty shell has one too.", "Energies are from the Fermi level, and states are counted down to −12 eV, or −17 for Sn 5s and Sn 5p. A shell may have gaps between its marks, so its centre is a mean and needn't be a level. Weight in a distant band can pull a mark far out, and the centre too.", "Densities of states are of both spins, and are converged to about 5%, except beside narrow peaks and in dips. Those at the Fermi level are averaged over about 0.1 eV, so beside a steep edge they take in its tail.", "The rest of the states lies in shells that aren't named, such as most elements' outer s, or in no orbital, as between the atoms. Most metals' empty p shells aren't projected on, so their neighbours' counts and shares take in part of that weight.", "The empty d shell of Ca is projected on for the shares, and not for the counts.", "The d shell of Ca is wide enough to take in part of the neighbours' states, so its weight at the Fermi level can be too high.", "These states are calculated without spin–orbit coupling, which would split Sn 5p."], "values": {"filled_shells": {"Ag 4d": {"electrons_per_atom": 9.8, "centre_eV": -5.23, "lower_mark_eV": -5.7, "upper_mark_eV": -4.3}, "Sn 5s": {"electrons_per_atom": 1.6, "centre_eV": -7.8, "lower_mark_eV": -9.4, "upper_mark_eV": -3.1}, "Sn 5p": {"electrons_per_atom": 3.8, "centre_eV": -2.57, "lower_mark_eV": -5.7, "upper_mark_eV": -0.8}}, "states_at_the_fermi_level_per_eV_per_atom": 0.21, "mean_states_per_eV_per_atom_in_ranges_from_the_fermi_level": {"−1.5 to 0 eV": 0.38, "−0.3 to 0 eV": 0.21, "0 to 0.3 eV": 0.2, "0 to 1.5 eV": 0.32}, "shares_at_the_fermi_level_percent": {"Sn 5p": 64, "Ca 3d": 15, "Sn 5s": 5, "Ag 4d": 4, "the rest": 11}, "states_at_the_fermi_level_per_eV_per_atom_of_its_element": {"Ca 3d": 0.16, "Ag 4d": 0.047, "Sn 5s": 0.025, "Sn 5p": 0.34}}, "structure": {"cell": {"a": 4.522, "c": 12.377}, "sites": [["Ca", "2a", 0, 0, 0], ["Mg", "2c", 0, 0.5, 0.25], ["Ag", "2d", 0, 0.5, 0.75], ["Sn", "4e", 0, 0, 0.3879]], "relaxed_in": "r²SCAN", "starting_structure": "a calculated one from the Alexandria database"}, "ground_state": {"method": "r²SCAN", "program": "our DFT code", "energy_above_hull_meV_per_atom": 25, "magnetic_order": "none"}, "notes_on_the_results": {"notes": ["Within 1.5 eV of the Fermi level the density of states, per eV and atom and averaged over about 0.1 eV, is highest (0.64) at the lower end of that range. Within 1.5 eV of the Fermi level it is lowest (0.20) at +0.15 eV."]}, "run_times": {"this_property": ["Our DFT code, r²SCAN single point with density of states, 2 runs (5 atoms, 9×9×9 k-mesh, 16×16×16 k-mesh for the density of states): 21 to 22 s each on 16 vCPUs (AMD EPYC).", "Of these, the runs added for the analysis of the shells (methods run: r²SCAN) used 5.9 vCPU-minutes.", "Of these, the runs added for the analysis of the Fermi level (methods run: r²SCAN) used 5.6 vCPU-minutes.", "A calculation may also rest on runs that weren't added for it."]}}